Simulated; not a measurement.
{"title": "On amorphous SiO₂ with 4.1 F per nm², one Si atom takes 1 Cl in exchange for the surface's halide", "sort": "ligand exchange", "process": "A model of a step in thermal atomic layer etching. Materials and reagents are varied systematically, so this pair needn't be a known or workable etch.", "surface": "amorphous SiO₂ with 4.1 F per nm². The reacting atom is one of the top Si atoms, chosen for its bonds to F. It starts with 3 O and 1 F as neighbours, of which 1 F is terminal.", "notation": "Each energy is that of its equation's right side less the left, so it's negative where energy is released. What isn't in square brackets is a gas.", "series": [{"series": "On fluorides and fluorinated surfaces, a metal atom takes 1 Cl in exchange for the surface's halide", "what_changes": "the surface", "here": "amorphous SiO₂ with 4.1 F per nm²"}, {"series": "On amorphous SiO₂ with 4.1 F per nm², one Si atom takes 1 of an anionic ligand in exchange for the surface's halide", "what_changes": "the ligand", "here": "Cl"}], "method": {"slab": "The slab was cut from a glass that the learned potential PET-MAD-S 1.6 quenched from the melt, and that r²SCAN+rVV10 relaxed to zero stress. Its lower part is held, and the cut bonds there are capped with H or OH. That potential chose which silanols to condense, and annealed the top, and r²SCAN+rVV10 then chose among several forms. F took the place of every silanol's OH, and one Si bears two. A search with that potential then led to a lower form of its top, which DFT confirmed and relaxed. For this record DFT relaxed all but the 43 held atoms of the slab's 95 (Si₂₉H₆O₅₄F₆), in a periodic cell of 12.05 by 12.04 Å at 91° (1.45 nm²) that is 30 Å high.", "dft": "Plane-wave PAW DFT in our DFT code, with a cutoff of 570 eV (around which the plane waves fade out), the Γ point alone, Gaussian smearing of 0.02 eV and a dipole correction. Each gas is one molecule in a box, at the same cutoff. Structures were converged on r²SCAN+rVV10's own forces, to 0.03 eV/Å unless a doubt says otherwise, by our optimiser, in which a learned potential only chooses the next point. Each energy is then a single point with a search for lower electronic states, magnetic ones included. The values in HSE06-D3(BJ), rev-vdW-DF2, RPBE and ωB97M-V are such single points on r²SCAN+rVV10's structures, and not those methods' own minima or saddles. RPBE has no dispersion term, so can put a state that dispersion binds, as it does a large adsorbed molecule, far too high.", "search": "Each changed surface was searched with the potential PET-MAD-S 1.6, learned from r²SCAN without spin, with D3(BJ) added, in 144 relaxations from random starts, short hot dynamics, ligands placed anew and hops of anions. Only forms in which every ligand is whole and bonded to the reacting atom, and no other metal atom has moved by over 1.6 Å, were counted. Molecules' shapes and spins were searched with the learned potential OrbMol-v2. DFT relaxed the lowest one or few of each, and its own lowest is given. A lower form may exist."}, "known_errors": ["This sort missed our check against the temperatures at which chlorosilanes and TiCl₄ begin to etch fluoride powders, which tests only an order. Over 17 cases, the energy of an atom's whole removal from one flat face in r²SCAN+rVV10 put 28 of 38 like pairs (74%) in the measured order, where the mark was 75% and chance gives 50%. Those cases rest on seven slabs, and no other ligand or sort of surface was tested.", "A search with twice the effort and another seed led DFT to a form of one of the changed surfaces over 0.1 eV lower in 11 of 46 repeated cases (by up to 1.33 eV). Those repeats were made without any deeper search. On halides, slabs with 1.5 to 2.1 times the atoms changed 12 cases' energies by 0.076 eV on average (2.1% of their mean size), and by at most 0.22. VASP, on the same structures and where it found the same total moments, changed 26 cases' energies by 0.035 eV on average (1.3% of their mean size), and by at most 0.18. A finer k-mesh changed 24 cases' energies by 0.007 eV on average (0.2% of their mean size), and by at most 0.08.", "With two or more ligands on the atom, one search alone can miss a far lower form. ", "Molecules and crystals passed our check of the changes between like cases, against measured or tabulated enthalpies, which include the vibrations that these energies lack. r²SCAN+rVV10's mean errors, with their shares of the enthalpies' mean size, were 0.17 eV (5%) for 19 sublimations of halides, 0.10 eV (9%) for 13 gaseous dimers and adducts, 0.31 eV (33%) for 9 gas reactions that each exchange two to four F for Cl (half of it from InF₃ alone) and 0.33 eV (35%) for 4 reactions that form gaseous acetylacetonates. In the first two groups its values mostly lie above the enthalpies. On r²SCAN+rVV10's structures the four shares were 4, 8, 50 and 52% in HSE06-D3(BJ); 11, 10, 39 and 46% in rev-vdW-DF2; 43, 42, 41 and 53% in RPBE; 4, 5, 35 and 24% in ωB97M-V.", "Energies are electronic ones, extrapolated to no smearing, with no zero-point, thermal or entropy terms and no spin–orbit coupling. They hold for this slab and coverage, and the slab's size wasn't varied for this case.", "These are differences between minima. No barrier was calculated, nor any decomposition of the ligands, and each gas is the one written molecule, though some would condense or form larger ones."], "values": [{"quantity": "energy to take up the last ligand from its acid", "definition": "[the starting surface] + HCl → [the surface with 1 Cl on its Si atom and 1 F fewer] + HF", "eV": {"r²SCAN+rVV10": 0.58, "HSE06-D3(BJ)": 0.47, "rev-vdW-DF2": 0.52, "RPBE": 0.52, "ωB97M-V": 0.54}, "agreement": "The 4 methods with dispersion agree on the sign, and span 0.11 eV, or 19% of r²SCAN+rVV10's value. RPBE, without dispersion, has the same sign as r²SCAN+rVV10."}, {"quantity": "energy to take up the last ligand from another reagent", "definition": "[the starting surface] + SiCl₄ → [the surface with 1 Cl on its Si atom and 1 F fewer] + SiFCl₃", "eV": {"r²SCAN+rVV10": 0.03, "HSE06-D3(BJ)": 0.03, "rev-vdW-DF2": 0.04, "RPBE": 0.06, "ωB97M-V": 0.02}, "agreement": "The 4 methods with dispersion agree on the sign, and span 0.02 eV."}], "states": {"about": "All of these are r²SCAN+rVV10's, unless a key names another method. An atom's number is its place in the cell, and a bonded neighbour is any atom within about 1.3 times the sum of the covalent radii. A slab's gap and edges are those of the whole thin slab at its k-points, surface states and underside included, so they aren't the material's own. The dipole is the whole cell's, and is positive where its positive end is on top. Numbers differ from state to state. Positions are those of the reacting atom, its ligands and their bonded neighbours, or of the atoms around a vacancy, with the vacuum along +z.", "each": [{"state": "the starting surface", "formula": "Si₂₉H₆O₅₄F₆", "bonded_neighbours_Å": {"Si75": "F90 1.56, O89 1.61, O80 1.61, O73 1.61"}, "bonds_that_tie_it_to_the_surface_Å": {"Si75": [1.61, 1.61, 1.61]}, "bader_charges_e": {"Si75": 3.37}, "gap_eV": {"r²SCAN+rVV10": 6.57, "HSE06-D3(BJ)": 7.71}, "band_edges_from_the_vacuum_eV": {"r²SCAN+rVV10": {"highest_filled": -9.01, "lowest_empty": -2.44}, "HSE06-D3(BJ)": {"highest_filled": -9.99, "lowest_empty": -2.28}}, "dipole_e_Å": -1.03, "positions_Å": "O73 2.73 8.65 15.10; Si75 1.74 7.45 15.52; O80 0.31 8.04 15.96; O89 1.54 6.39 14.32; F90 2.35 6.68 16.74"}, {"state": "the surface with 1 Cl on its Si atom and 1 F fewer", "formula": "Si₂₉H₆O₅₄ClF₅", "other_starts_relaxed_by_dft_lie_higher_by_eV": [0.16], "bonded_neighbours_Å": {"Si75": "O89 1.61, O80 1.62, O73 1.62, Cl95 2.01"}, "bonds_that_tie_it_to_the_surface_Å": {"Si75": [1.61, 1.62, 1.62]}, "ligands'_bonds_to_metal_atoms_Å": ["Cl: Cl95–Si75 2.01"], "rise_from_its_starting_place_Å": 0.01, "bader_charges_e": {"Si75": 3.3, "Cl95": -0.77}, "gap_eV": {"r²SCAN+rVV10": 6.57, "HSE06-D3(BJ)": 7.49}, "band_edges_from_the_vacuum_eV": {"r²SCAN+rVV10": {"highest_filled": -8.93, "lowest_empty": -2.36}, "HSE06-D3(BJ)": {"highest_filled": -9.68, "lowest_empty": -2.19}}, "dipole_e_Å": -0.96, "positions_Å": "O73 2.71 8.65 15.09; Si75 1.75 7.44 15.54; O80 0.31 8.03 15.96; O89 1.54 6.40 14.32; Cl95 2.56 6.46 17.10"}, {"state": "HCl", "formula": "HCl", "bonded_neighbours_Å": {"H1": "Cl2 1.28"}, "bader_charges_e": {"H1": 0.29, "Cl2": -0.29}}, {"state": "HF", "formula": "HF", "bonded_neighbours_Å": {"H1": "F2 0.92"}, "bader_charges_e": {"H1": 0.72, "F2": -0.72}}, {"state": "SiCl₄", "formula": "SiCl₄", "bonded_neighbours_Å": {"Si1": "Cl3 2.02, Cl2 2.02, Cl5 2.02, Cl4 2.02"}, "bader_charges_e": {"Si1": 3.03, "Cl5": -0.76}}, {"state": "SiFCl₃", "formula": "SiCl₃F", "bonded_neighbours_Å": {"Si1": "F2 1.57, Cl3 2.01, Cl4 2.01, Cl5 2.01"}, "bader_charges_e": {"Si1": 3.14, "F2": -0.86, "Cl5": -0.76}}]}, "notes_on_the_results": {"doubts": ["This is one patch of 1.5 nm² of one glass, whose sites differ from each other and from other patches'. It has strained small rings, and hollows about 5 Å deep. Its highest filled level lies at its back."]}, "run_times": ["r²SCAN+rVV10 relaxation in our DFT code, with the learned potential PET-MAD choosing the steps, 3 runs (95 atoms): 52 to 63 s each on 16 vCPUs (AMD EPYC).", "r²SCAN+rVV10 single point in our DFT code, with a search for lower electronic states, 3 runs (95 atoms): 45 to 70 s each on 16 vCPUs (AMD EPYC).", "search for low forms with the learned potential PET-MAD and D3(BJ) (95 atoms): 1,402 s on 32 vCPUs (Intel Xeon).", "rev-vdW-DF2 single point in our DFT code, with a search for lower electronic states, 2 runs (95 atoms): 52 to 65 s each on 16 vCPUs (AMD EPYC).", "RPBE single point in our DFT code, with a search for lower electronic states, 2 runs (95 atoms): 36 to 64 s each on 16 vCPUs (AMD EPYC, Intel Xeon).", "HSE06-D3(BJ) single point in our DFT code, with a search for lower electronic states (95 atoms): 13 s on one H200.", "ωB97M-V single point in our DFT code, with a search for lower electronic states (95 atoms): 22 s on one H200.", "search for low forms with the learned potential PET-MAD and D3(BJ) (95 atoms): 920 s on 16 vCPUs (Intel Xeon).", "HSE06-D3(BJ) single point in our DFT code, with a search for lower electronic states (95 atoms): 477 s on 16 vCPUs (Intel Xeon).", "ωB97M-V single point in our DFT code, with a search for lower electronic states (95 atoms): 462 s on 16 vCPUs (AMD EPYC).", "search for a molecule's low forms with the learned potential OrbMol-v2, 4 runs (2 to 5 atoms): 9 to 18 s each on 8 vCPUs (AMD EPYC).", "r²SCAN+rVV10 relaxation of a molecule in our DFT code, with the learned potential OrbMol-v2 choosing the steps, 4 runs (2 to 5 atoms): 12 to 17 s each on 16 vCPUs (AMD EPYC).", "r²SCAN+rVV10 single point of a molecule in our DFT code, with a search for lower electronic states, 4 runs (2 to 5 atoms): 31 to 37 s each on 8 vCPUs (AMD EPYC).", "rev-vdW-DF2 single point of a molecule in our DFT code, with a search for lower electronic states, 4 runs (2 to 5 atoms): 18 to 26 s each on 8 vCPUs (AMD EPYC).", "RPBE single point of a molecule in our DFT code, with a search for lower electronic states, 4 runs (2 to 5 atoms): 9 to 12 s each on 8 vCPUs (AMD EPYC).", "HSE06-D3(BJ) single point of a molecule in our DFT code, with a search for lower electronic states, 4 runs (2 to 5 atoms): 17 to 28 s each on 8 vCPUs (AMD EPYC).", "ωB97M-V single point of a molecule in our DFT code, with a search for lower electronic states, 4 runs (2 to 5 atoms): 60 to 99 s each on 8 vCPUs (AMD EPYC)."]}